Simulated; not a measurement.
{"formula": "Pr2Co12P7", "space_group": "P-6", "property": "magnetic moments under pressure", "method": {"name": "r²SCAN, from cells of slightly less and more volume with the shape and atoms relaxed, at 0 K", "program": "our DFT code", "known_error": "In our tests of r²SCAN on three strongly magnetic metals, the net moment's fall with pressure was within 12% of the measured one in two of them, but three times too small in YFe₂, and in 29 crystals whose d ln m/d ln V was 1 or more, another meta-GGA found no magnetic order in half, and typically differed by a factor of two in the rest; none of those tests used our PAW files with 4f in the core."}, "notes": ["The remaining notes are on the crystal's structure and ground state.", "Pr is calculated as trivalent, with its 4f electrons held in the core, so their moment and levels are left out. Its PAW file is pslibrary's, regenerated with an added f projector that was set by agreement with VASP.", "r²SCAN puts the magnetic metals Cr, Fe and Co too low in energy beside many of their compounds, so one that has been made can seem unstable, most of all where that element is among its competing phases.", "r²SCAN can give a metal moments that are too large, or that the real one lacks, and can choose the wrong order."], "structure": {"cell": {"a": 9, "c": 3.699}, "sites": [["Pr", "1a", 0, 0, 0], ["Pr", "1d", "1/3", "2/3", 0.5], ["Co", "3j", 0.0908, 0.3916, 0], ["Co", "3j", 0.3961, 0.2137, 0], ["Co", "3k", 0.0476, 0.7611, 0.5], ["Co", "3k", 0.5519, 0.1266, 0.5], ["P", "1e", "2/3", "1/3", 0], ["P", "3j", 0.0733, 0.6372, 0], ["P", "3k", 0.2697, 0.0417, 0.5]], "relaxed_in": "r²SCAN", "starting_structure": "a calculated one from the Materials Project"}, "values": {"log_moment_slope_with_log_volume": 1.08, "hydrostatic_bulk_modulus_GPa": 186}, "ground_state": {"method": "r²SCAN", "program": "our DFT code", "energy_above_hull_meV_per_atom": 12, "magnetic_order_without_4f_moments": "ferromagnetic"}, "notes_on_the_results": {"notes": ["With 2% less and more volume (steps of 0.02 in ln V), and the shape and atoms relaxed, in the same magnetic order, the pressure changes by +3.92 and −3.51 GPa, which is a bulk modulus of 186 GPa. Each 1% of volume changes a by 0.31% and c by 0.39%.", "The integral of the spin density's size, which is 0.57 μB per atom, changes by −2.02% when squeezed and by +2.32% when stretched, so d ln m/d ln V is 1.08. The net moment changes by −0.118 and +0.153 μB per formula unit."]}, "run_times": {"this_property": ["Our DFT code, r²SCAN relaxation in a fixed cell, 5 runs (21 atoms, 468 k-points, spin-polarised): from 63 s (2 steps) to 1.7 min (4 steps) on 16 vCPUs (AMD EPYC), summing to 7.3 min."]}}